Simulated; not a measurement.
{"material": "amorphous Al₀.₇Si₀.₃N₁.₁ on 4H-SiC", "family": "amorphous insulators on GaN and silicon carbide", "design": {"channel": "4H-SiC", "host": "Al", "guest": "Si", "share": 0.3, "nitrogen": 1}, "what": "one periodic stack of amorphous Al₀.₇Si₀.₃N₁.₁ and 4H-SiC(0001), with two interfaces", "formula": "Al42C120H24N74Si138", "method": "Quenched from the melt with the learned potential PET-MAD, and partly relaxed in r²SCAN with the channel's inner planes held. The barriers use this stack's line-up, HSE06 edges for the channel, and dielectric-dependent PBE0 edges for the vibrating glass. The channel is two mirrored halves, whose backs are capped with hydrogen and face each other across a gap.", "check_against_measurements": {"summary": "Barriers for holes were compared with 18 photoemission values from three groups, mostly of simple oxides on GaN. A change of insulator within one group's values was 0.63 eV off, against 1.03 eV for predicting no change, but among the metal oxides alone it was hardly better than predicting no change. Barriers for electrons failed the same check (1.6 eV off, no better than no change), and oxynitrides, the interface's own dipole and the other properties are unchecked.", "properties": {"barrier for holes": {"bar": "missed, with an error in a change of 0.63 eV, where 0.5 was allowed and predicting no change gives 1.03", "least_change_taken_as_resolved": "0.65 eV"}}, "failed": {"barrier for electrons": "an error in a change of 1.63 eV, against a bar of 0.50 and 1.60 for predicting no change"}}, "known_limit": "Against 12 measured cases on GaN and SiC, ten of this method's conduction edges were within about 0.8 eV, as often high as low. MgO's was about 3 eV too low, and that of an oxide of Al and Ti 1.5 eV too high. So a change in the barrier for electrons between insulators was no better than predicting none.", "caveats": ["By our own rule, a cell is partly crystallised if its cations' strongest Bragg peak is over half a perfect crystal's. Glassy ones have 0.15 to 0.4 of it, and some lie between.", "The hybrid's gaps of these glasses can miss those of real films by about 2 eV either way. Silica's is 9.9 eV against a measured 8.9 (Afanas'ev and Stesmans, 2000), and MgO's barriers on GaN are 2.3 eV for holes and 0.1 for electrons, against a measured 1.2 and 2.8 (Supardan and colleagues, 2019)."], "quench_ps": 13.8, "partly_crystallised": false, "strongest_bragg_peak_of_the_cations": 0.388, "barriers_ev": {"electrons": 1.223, "holes": -0.145}, "r2scan_gap_at_one_k_point_ev": 1.678, "largest_force_left_ev_angstrom": 0.098, "structure_from_learned_potential": {"lattice_angstrom": [[9.228, 5.328, 0.0], [-9.228, 5.328, 0.0], [0.0, 0.0, 44.981]], "sites_fractional": [["Si", 0.0021, 0.5009, 0.6105], ["Si", 0.1708, 0.832, 0.6093], ["Si", 0.0051, 0.0026, 0.6087], ["Si", 0.1689, 0.3329, 0.609], ["Si", 0.3353, 0.667, 0.6082], ["Si", 0.3366, 0.1678, 0.6107], ["Si", 0.5038, 0.5036, 0.6084], ["Si", 0.6702, 0.837, 0.6082], ["Si", 0.5022, 0.9988, 0.6104], ["Si", 0.6683, 0.3327, 0.6116], ["Si", 0.8347, 0.6697, 0.6084], ["Si", 0.837, 0.1671, 0.6101], ["C", 0.1677, 0.6655, 0.5951], ["C", 0.3367, 0.0009, 0.5963], ["C", 0.1711, 0.1681, 0.5953], ["C", 0.334, 0.4998, 0.595], ["C", 0.5018, 0.8341, 0.5948], ["C", 0.5027, 0.3336, 0.5961], ["C", 0.669, 0.67, 0.5943], ["C", 0.8377, 0.0023, 0.595], ["C", 0.6689, 0.1662, 0.5968], ["C", 0.8346, 0.4998, 0.5962], ["C", 0.0052, 0.8354, 0.5954], ["C", 0.0016, 0.334, 0.5961], ["Si", 0.1663, 0.6663, 0.5531], ["Si", 0.3341, 0.0004, 0.5537], ["Si", 0.1676, 0.167, 0.5532], ["Si", 0.3332, 0.4998, 0.553], ["Si", 0.5003, 0.8335, 0.553], ["Si", 0.5006, 0.3331, 0.5538], ["Si", 0.6669, 0.6673, 0.5528], ["Si", 0.8341, 0.0004, 0.5531], ["Si", 0.6669, 0.1666, 0.5539], ["Si", 0.8333, 0.4994, 0.5538], ["Si", 0.001, 0.8338, 0.5532], ["Si", 0.9999, 0.3334, 0.5535], ["C", 0.1667, 0.5, 0.5394], ["C", 0.3333, 0.8333, 0.5394], ["C", 0.1667, 1.0, 0.5394], ["C", 0.3333, 0.3333, 0.5394], ["C", 0.5, 0.6667, 0.5394], ["C", 0.5, 0.1667, 0.5394], ["C", 0.6667, 0.5, 0.5394], ["C", 0.8333, 0.8333, 0.5394], ["C", 0.6667, 1.0, 0.5394], ["C", 0.8333, 0.3333, 0.5394], ["C", 0.0, 0.6667, 0.5394], ["C", 0.0, 0.1667, 0.5394], ["Si", 0.1667, 0.5, 0.4973], ["Si", 0.3333, 0.8333, 0.4973], ["Si", 0.1667, 1.0, 0.4973], ["Si", 0.3333, 0.3333, 0.4973], ["Si", 0.5, 0.6667, 0.4973], ["Si", 0.5, 0.1667, 0.4973], ["Si", 0.6667, 0.5, 0.4973], ["Si", 0.8333, 0.8333, 0.4973], ["Si", 0.6667, 1.0, 0.4973], ["Si", 0.8333, 0.3333, 0.4973], ["Si", 0.0, 0.6667, 0.4973], ["Si", 0.0, 0.1667, 0.4973], ["C", 0.1667, 0.6667, 0.4833], ["C", 0.3333, 0.0, 0.4833], ["C", 0.1667, 0.1667, 0.4833], ["C", 0.3333, 0.5, 0.4833], ["C", 0.5, 0.8333, 0.4833], ["C", 0.5, 0.3333, 0.4833], ["C", 0.6667, 0.6667, 0.4833], ["C", 0.8333, 0.0, 0.4833], ["C", 0.6667, 0.1667, 0.4833], ["C", 0.8333, 0.5, 0.4833], ["C", 0.0, 0.8333, 0.4833], ["C", 0.0, 0.3333, 0.4833], ["Si", 0.1667, 0.6667, 0.4413], ["Si", 0.3333, 0.0, 0.4413], ["Si", 0.1667, 0.1667, 0.4413], ["Si", 0.3333, 0.5, 0.4413], ["Si", 0.5, 0.8333, 0.4413], ["Si", 0.5, 0.3333, 0.4413], ["Si", 0.6667, 0.6667, 0.4413], ["Si", 0.8333, 0.0, 0.4413], ["Si", 0.6667, 0.1667, 0.4413], ["Si", 0.8333, 0.5, 0.4413], ["Si", 0.0, 0.8333, 0.4413], ["Si", 0.0, 0.3333, 0.4413], ["C", 1.0, 0.5, 0.4274], ["C", 0.1667, 0.8333, 0.4274], ["C", 0.0, 0.0, 0.4274], ["C", 0.1667, 0.3333, 0.4274], ["C", 0.3333, 0.6667, 0.4274], ["C", 0.3333, 0.1667, 0.4274], ["C", 0.5, 0.5, 0.4274], ["C", 0.6667, 0.8333, 0.4274], ["C", 0.5, 1.0, 0.4274], ["C", 0.6667, 0.3333, 0.4274], ["C", 0.8333, 0.6667, 0.4274], ["C", 0.8333, 0.1667, 0.4274], ["Si", 1.0, 0.5, 0.3853], ["Si", 0.1667, 0.8333, 0.3853], ["Si", 0.0, 0.0, 0.3853], ["Si", 0.1667, 0.3333, 0.3853], ["Si", 0.3333, 0.6667, 0.3853], ["Si", 0.3333, 0.1667, 0.3853], ["Si", 0.5, 0.5, 0.3853], ["Si", 0.6667, 0.8333, 0.3853], ["Si", 0.5, 1.0, 0.3853], ["Si", 0.6667, 0.3333, 0.3853], ["Si", 0.8333, 0.6667, 0.3853], ["Si", 0.8333, 0.1667, 0.3853], ["C", 0.1667, 0.6667, 0.3713], ["C", 0.3333, 0.0, 0.3713], ["C", 0.1667, 0.1667, 0.3713], ["C", 0.3333, 0.5, 0.3713], ["C", 0.5, 0.8333, 0.3713], ["C", 0.5, 0.3333, 0.3713], ["C", 0.6667, 0.6667, 0.3713], ["C", 0.8333, 0.0, 0.3713], ["C", 0.6667, 0.1667, 0.3713], ["C", 0.8333, 0.5, 0.3713], ["C", 0.0, 0.8333, 0.3713], ["C", 0.0, 0.3333, 0.3713], ["H", 0.1667, 0.6667, 0.3475], ["H", 0.3333, 0.0, 0.3475], ["H", 0.1667, 0.1667, 0.3475], ["H", 0.3333, 0.5, 0.3475], ["H", 0.5, 0.8333, 0.3475], ["H", 0.5, 0.3333, 0.3475], ["H", 0.6667, 0.6667, 0.3475], ["H", 0.8333, 0.0, 0.3475], ["H", 0.6667, 0.1667, 0.3475], ["H", 0.8333, 0.5, 0.3475], ["H", 0.0, 0.8333, 0.3475], ["H", 0.0, 0.3333, 0.3475], ["Si", 0.0052, 0.5075, 0.0001], ["Si", 0.1705, 0.8384, 0.0003], ["Si", 0.9953, 0.0003, 0.0004], ["Si", 0.1629, 0.3404, 0.9989], ["Si", 0.3387, 0.6777, 0.001], ["Si", 0.3318, 0.1699, 0.9991], ["Si", 0.5008, 0.501, 0.9983], ["Si", 0.6621, 0.8378, 0.9989], ["Si", 0.5065, 0.011, 0.0018], ["Si", 0.6723, 0.3382, 0.0004], ["Si", 0.8372, 0.6732, 0.9983], ["Si", 0.8378, 0.1685, 1.0], ["C", 0.1699, 0.6721, 0.0148], ["C", 0.3352, 0.0056, 0.0136], ["C", 0.1649, 0.1709, 0.013], ["C", 0.3354, 0.5056, 0.013], ["C", 0.5027, 0.8408, 0.0152], ["C", 0.5019, 0.3351, 0.0133], ["C", 0.6672, 0.6706, 0.0117], ["C", 0.8314, 0.0013, 0.0145], ["C", 0.6737, 0.1743, 0.0148], ["C", 0.8357, 0.506, 0.0135], ["C", 0.0031, 0.8374, 0.0141], ["C", 0.9993, 0.3377, 0.0138], ["Si", 0.167, 0.6675, 0.0563], ["Si", 0.3332, 0.001, 0.056], ["Si", 0.1663, 0.1675, 0.0554], ["Si", 0.3338, 0.5008, 0.0554], ["Si", 0.5007, 0.8343, 0.0565], ["Si", 0.5002, 0.3336, 0.0557], ["Si", 0.6667, 0.6673, 0.055], ["Si", 0.8329, 0.0001, 0.0561], ["Si", 0.6683, 0.1682, 0.0564], ["Si", 0.8337, 0.5012, 0.0557], ["Si", 0.0004, 0.8337, 0.0559], ["Si", 1.0, 0.3338, 0.0558], ["C", 0.1667, 0.5, 0.0698], ["C", 0.3333, 0.8333, 0.0698], ["C", 0.1667, 1.0, 0.0698], ["C", 0.3333, 0.3333, 0.0698], ["C", 0.5, 0.6667, 0.0698], ["C", 0.5, 0.1667, 0.0698], ["C", 0.6667, 0.5, 0.0698], ["C", 0.8333, 0.8333, 0.0698], ["C", 0.6667, 1.0, 0.0698], ["C", 0.8333, 0.3333, 0.0698], ["C", 0.0, 0.6667, 0.0698], ["C", 0.0, 0.1667, 0.0698], ["Si", 0.1667, 0.5, 0.112], ["Si", 0.3333, 0.8333, 0.112], ["Si", 0.1667, 1.0, 0.112], ["Si", 0.3333, 0.3333, 0.112], ["Si", 0.5, 0.6667, 0.112], ["Si", 0.5, 0.1667, 0.112], ["Si", 0.6667, 0.5, 0.112], ["Si", 0.8333, 0.8333, 0.112], ["Si", 0.6667, 1.0, 0.112], ["Si", 0.8333, 0.3333, 0.112], ["Si", 0.0, 0.6667, 0.112], ["Si", 0.0, 0.1667, 0.112], ["C", 0.1667, 0.6667, 0.126], ["C", 0.3333, 0.0, 0.126], ["C", 0.1667, 0.1667, 0.126], ["C", 0.3333, 0.5, 0.126], ["C", 0.5, 0.8333, 0.126], ["C", 0.5, 0.3333, 0.126], ["C", 0.6667, 0.6667, 0.126], ["C", 0.8333, 0.0, 0.126], ["C", 0.6667, 0.1667, 0.126], ["C", 0.8333, 0.5, 0.126], ["C", 0.0, 0.8333, 0.126], ["C", 0.0, 0.3333, 0.126], ["Si", 0.1667, 0.6667, 0.1679], ["Si", 0.3333, 0.0, 0.1679], ["Si", 0.1667, 0.1667, 0.1679], ["Si", 0.3333, 0.5, 0.1679], ["Si", 0.5, 0.8333, 0.1679], ["Si", 0.5, 0.3333, 0.1679], ["Si", 0.6667, 0.6667, 0.1679], ["Si", 0.8333, 0.0, 0.1679], ["Si", 0.6667, 0.1667, 0.1679], ["Si", 0.8333, 0.5, 0.1679], ["Si", 0.0, 0.8333, 0.1679], ["Si", 0.0, 0.3333, 0.1679], ["C", 1.0, 0.5, 0.1818], ["C", 0.1667, 0.8333, 0.1818], ["C", 0.0, 0.0, 0.1818], ["C", 0.1667, 0.3333, 0.1818], ["C", 0.3333, 0.6667, 0.1818], ["C", 0.3333, 0.1667, 0.1818], ["C", 0.5, 0.5, 0.1818], ["C", 0.6667, 0.8333, 0.1818], ["C", 0.5, 1.0, 0.1818], ["C", 0.6667, 0.3333, 0.1818], ["C", 0.8333, 0.6667, 0.1818], ["C", 0.8333, 0.1667, 0.1818], ["Si", 1.0, 0.5, 0.2239], ["Si", 0.1667, 0.8333, 0.2239], ["Si", 0.0, 0.0, 0.2239], ["Si", 0.1667, 0.3333, 0.2239], ["Si", 0.3333, 0.6667, 0.2239], ["Si", 0.3333, 0.1667, 0.2239], ["Si", 0.5, 0.5, 0.2239], ["Si", 0.6667, 0.8333, 0.2239], ["Si", 0.5, 1.0, 0.2239], ["Si", 0.6667, 0.3333, 0.2239], ["Si", 0.8333, 0.6667, 0.2239], ["Si", 0.8333, 0.1667, 0.2239], ["C", 0.1667, 0.6667, 0.2379], ["C", 0.3333, 0.0, 0.2379], ["C", 0.1667, 0.1667, 0.2379], ["C", 0.3333, 0.5, 0.2379], ["C", 0.5, 0.8333, 0.2379], ["C", 0.5, 0.3333, 0.2379], ["C", 0.6667, 0.6667, 0.2379], ["C", 0.8333, 0.0, 0.2379], ["C", 0.6667, 0.1667, 0.2379], ["C", 0.8333, 0.5, 0.2379], ["C", 0.0, 0.8333, 0.2379], ["C", 0.0, 0.3333, 0.2379], ["H", 0.1667, 0.6667, 0.2617], ["H", 0.3333, 0.0, 0.2617], ["H", 0.1667, 0.1667, 0.2617], ["H", 0.3333, 0.5, 0.2617], ["H", 0.5, 0.8333, 0.2617], ["H", 0.5, 0.3333, 0.2617], ["H", 0.6667, 0.6667, 0.2617], ["H", 0.8333, 0.0, 0.2617], ["H", 0.6667, 0.1667, 0.2617], ["H", 0.8333, 0.5, 0.2617], ["H", 0.0, 0.8333, 0.2617], ["H", 0.0, 0.3333, 0.2617], ["Al", 0.3308, 0.7953, 0.7778], ["Al", 0.5305, 0.6973, 0.7826], ["Al", 0.9575, 0.92, 0.888], ["N", 0.0264, 0.3002, 0.8937], ["N", 0.2184, 0.05, 0.8133], ["N", 0.4999, 0.1357, 0.7112], ["N", 0.4945, 0.3714, 0.6929], ["N", 0.8805, 0.785, 0.8094], ["N", 0.2771, 0.9168, 0.7579], ["N", 0.5254, 0.0298, 0.9638], ["N", 0.8291, 0.1489, 0.9606], ["N", 0.5038, 0.5133, 0.6462], ["N", 0.5149, 0.8716, 0.7976], ["Al", 0.016, 0.9987, 0.7169], ["Al", 0.6841, 0.8407, 0.718], ["Al", 0.1818, 0.1865, 0.8353], ["Al", 0.7227, 0.7234, 0.833], ["N", 0.6901, 0.3323, 0.9601], ["N", 0.8343, 0.5405, 0.6915], ["N", 0.8456, 0.0538, 0.8002], ["Al", 0.1509, 0.4108, 0.9216], ["N", 0.8459, 0.8478, 0.7031], ["Al", 0.0514, 0.8854, 0.8291], ["Si", 0.1842, 0.6743, 0.8364], ["Al", 0.5496, 0.4194, 0.8242], ["N", 0.4834, 0.4684, 0.9602], ["N", 0.4198, 0.1576, 0.9078], ["N", 0.693, 0.1321, 0.7626], ["Al", 0.6989, 0.2972, 0.7784], ["N", 0.5196, 0.0731, 0.8556], ["N", 0.336, 0.6701, 0.6475], ["N", 0.5177, 0.6833, 0.7026], ["N", 0.7312, 0.4614, 0.85], ["N", 0.6682, 0.3312, 0.6502], ["Al", 0.5097, 0.6745, 0.6632], ["Al", 0.8397, 0.16, 0.8948], ["Al", 0.5006, 0.2099, 0.6741], ["Si", 0.0084, 0.1658, 0.6643], ["N", 0.6949, 0.8483, 0.7605], ["N", 0.7781, 0.7258, 0.8764], ["N", 0.881, 0.3961, 0.7997], ["Al", 0.5029, 0.5512, 0.9221], ["N", 0.187, 0.6157, 0.9125], ["N", 0.6466, 0.8528, 0.9598], ["N", 0.57, 0.2603, 0.8092], ["N", 0.8403, 0.1571, 0.6498], ["Al", 0.9135, 0.5439, 0.8295], ["N", 0.8554, 0.6765, 0.9599], ["N", 0.9945, 0.6121, 0.7445], ["N", 0.3279, 0.1794, 0.9597], ["Si", 0.7475, 0.5458, 0.885], ["Al", 0.983, 0.6643, 0.6661], ["Al", 0.8381, 0.8395, 0.6642], ["N", 0.1796, 0.829, 0.649], ["N", 0.2113, 0.4878, 0.7043], ["N", 0.8331, 0.1914, 0.8526], ["N", 0.8619, 0.3269, 0.711], ["Si", 0.6725, 0.0011, 0.6649], ["N", 0.8173, 0.9699, 0.9078], ["N", 0.3442, 0.7161, 0.9631], ["N", 0.1653, 0.8371, 0.9601], ["N", 0.3312, 0.1661, 0.65], ["Al", 0.8578, 0.515, 0.9445], ["N", 0.3669, 0.6308, 0.7561], ["Si", 0.5129, 0.0727, 0.8949], ["N", 0.8816, 0.5501, 0.9053], ["Si", 0.8522, 0.0429, 0.8387], ["N", 0.0766, 0.3613, 0.7614], ["Si", 0.3572, 0.6515, 0.7168], ["Al", 0.5317, 0.3147, 0.9377], ["Al", 0.6809, 0.1504, 0.7224], ["Si", 0.3389, 0.8238, 0.6643], ["N", 0.9602, 0.9686, 0.9626], ["N", 0.0097, 0.5065, 0.6499], ["Al", 0.8399, 0.3738, 0.672], ["Si", 0.6821, 0.8147, 0.8867], ["Si", 0.1769, 0.6729, 0.9482], ["N", 0.0379, 0.1722, 0.7008], ["N", 0.6864, 0.887, 0.8508], ["N", 0.0095, 0.0099, 0.6482], ["Al", 0.4053, 0.1334, 0.8304], ["N", 0.0228, 0.5274, 0.9622], ["N", 0.037, 0.9612, 0.7565], ["N", 0.3278, 0.7942, 0.7014], ["N", 0.5631, 0.5909, 0.8116], ["N", 0.673, 0.8467, 0.6475], ["N", 0.0664, 0.7393, 0.8496], ["Al", 0.3526, 0.3491, 0.6668], ["N", 0.5213, 0.7077, 0.9028], ["N", 0.1558, 0.9421, 0.7042], ["Al", 0.3652, 0.7312, 0.8928], ["Al", 0.0474, 0.6178, 0.8856], ["N", 0.0982, 0.296, 0.8267], ["Al", 0.1731, 0.9937, 0.6654], ["Al", 0.4962, 0.3084, 0.7311], ["N", 0.6845, 0.1659, 0.9108], ["Al", 0.1735, 0.4996, 0.6652], ["N", 0.1646, 0.3447, 0.9609], ["Al", 0.4071, 0.3102, 0.8877], ["Al", 0.6638, 0.5021, 0.6707], ["Al", 0.0809, 0.8133, 0.7426], ["Al", 0.0353, 0.3276, 0.7204], ["N", 0.1637, 0.3272, 0.6485], ["Si", 0.8184, 0.9838, 0.9472], ["N", 0.8357, 0.6813, 0.6462], ["N", 0.6849, 0.3955, 0.7461], ["N", 0.4303, 0.904, 0.9131], ["Al", 0.2313, 0.0743, 0.7711], ["N", 0.0494, 0.5071, 0.8528], ["Si", 0.3049, 0.3271, 0.9497], ["Si", 0.9998, 0.8377, 0.9473], ["N", 0.0818, 0.9119, 0.914], ["Si", 0.4917, 0.8679, 0.947], ["Si", 0.6867, 0.1705, 0.9485], ["Al", 0.6935, 0.2569, 0.8405], ["Al", 0.9687, 0.2653, 0.7952], ["Al", 0.8748, 0.8968, 0.7794], ["N", 0.502, 0.9828, 0.6499], ["N", 0.6796, 0.0016, 0.7013], ["Si", 0.0249, 0.3367, 0.8566], ["Al", 0.045, 0.524, 0.774], ["N", 0.3149, 0.3804, 0.9132], ["N", 0.1759, 0.664, 0.7993], ["Al", 0.2709, 0.4105, 0.7569], ["N", 0.3456, 0.7484, 0.8535], ["N", 0.5887, 0.4529, 0.9049], ["N", 0.3796, 0.2845, 0.8482], ["Si", 0.8427, 0.4812, 0.7264], ["Si", 0.6796, 0.9868, 0.779], ["Al", 0.5137, 0.8951, 0.8387], ["Al", 0.3376, 0.9602, 0.7188], ["N", 0.0011, 0.0232, 0.8527], ["N", 0.3326, 0.2725, 0.7555], ["Al", 0.2708, 0.0129, 0.9318]]}, "structure_after_r2scan": {"lattice_angstrom": [[9.228, 5.328, 0.0], [-9.228, 5.328, 0.0], [0.0, 0.0, 44.981]], "sites_fractional": [["Si", 0.9997, 0.4981, 0.6104], ["Si", 0.1692, 0.8294, 0.6092], ["Si", 0.0029, 0.9995, 0.6086], ["Si", 0.1666, 0.3297, 0.6089], ["Si", 0.3332, 0.6638, 0.6078], ["Si", 0.3345, 0.1649, 0.6108], ["Si", 0.5018, 0.5005, 0.6086], ["Si", 0.6681, 0.8336, 0.608], ["Si", 0.5002, 0.9955, 0.6102], ["Si", 0.6658, 0.3296, 0.6116], ["Si", 0.8327, 0.6666, 0.6087], ["Si", 0.8348, 0.1639, 0.6101], ["C", 0.1659, 0.6631, 0.595], ["C", 0.3351, 0.9986, 0.5962], ["C", 0.1691, 0.1653, 0.5952], ["C", 0.3323, 0.4969, 0.595], ["C", 0.5, 0.8312, 0.5947], ["C", 0.5007, 0.3311, 0.5961], ["C", 0.6673, 0.6669, 0.5944], ["C", 0.8358, 0.9995, 0.5949], ["C", 0.6671, 0.1635, 0.5968], ["C", 0.8325, 0.4972, 0.5962], ["C", 0.0033, 0.8326, 0.5954], ["C", 0.9997, 0.3315, 0.596], ["Si", 0.1661, 0.6659, 0.5532], ["Si", 0.3339, 0.0001, 0.5537], ["Si", 0.1675, 0.1666, 0.5533], ["Si", 0.3329, 0.4993, 0.5531], ["Si", 0.5, 0.8331, 0.553], ["Si", 0.5002, 0.3327, 0.5539], ["Si", 0.6667, 0.6668, 0.553], ["Si", 0.8339, 0.0001, 0.5531], ["Si", 0.6667, 0.1662, 0.554], ["Si", 0.833, 0.4991, 0.5539], ["Si", 0.001, 0.8335, 0.5534], ["Si", 0.9996, 0.333, 0.5536], ["C", 0.1667, 0.5, 0.5394], ["C", 0.3333, 0.8333, 0.5394], ["C", 0.1667, 1.0, 0.5394], ["C", 0.3333, 0.3333, 0.5394], ["C", 0.5, 0.6667, 0.5394], ["C", 0.5, 0.1667, 0.5394], ["C", 0.6667, 0.5, 0.5394], ["C", 0.8333, 0.8333, 0.5394], ["C", 0.6667, 1.0, 0.5394], ["C", 0.8333, 0.3333, 0.5394], ["C", 0.0, 0.6667, 0.5394], ["C", 0.0, 0.1667, 0.5394], ["Si", 0.1667, 0.5, 0.4973], ["Si", 0.3333, 0.8333, 0.4973], ["Si", 0.1667, 1.0, 0.4973], ["Si", 0.3333, 0.3333, 0.4973], ["Si", 0.5, 0.6667, 0.4973], ["Si", 0.5, 0.1667, 0.4973], ["Si", 0.6667, 0.5, 0.4973], ["Si", 0.8333, 0.8333, 0.4973], ["Si", 0.6667, 1.0, 0.4973], ["Si", 0.8333, 0.3333, 0.4973], ["Si", 0.0, 0.6667, 0.4973], ["Si", 0.0, 0.1667, 0.4973], ["C", 0.1667, 0.6667, 0.4833], ["C", 0.3333, 0.0, 0.4833], ["C", 0.1667, 0.1667, 0.4833], ["C", 0.3333, 0.5, 0.4833], ["C", 0.5, 0.8333, 0.4833], ["C", 0.5, 0.3333, 0.4833], ["C", 0.6667, 0.6667, 0.4833], ["C", 0.8333, 0.0, 0.4833], ["C", 0.6667, 0.1667, 0.4833], ["C", 0.8333, 0.5, 0.4833], ["C", 0.0, 0.8333, 0.4833], ["C", 0.0, 0.3333, 0.4833], ["Si", 0.1667, 0.6667, 0.4413], ["Si", 0.3333, 0.0, 0.4413], ["Si", 0.1667, 0.1667, 0.4413], ["Si", 0.3333, 0.5, 0.4413], ["Si", 0.5, 0.8333, 0.4413], ["Si", 0.5, 0.3333, 0.4413], ["Si", 0.6667, 0.6667, 0.4413], ["Si", 0.8333, 0.0, 0.4413], ["Si", 0.6667, 0.1667, 0.4413], ["Si", 0.8333, 0.5, 0.4413], ["Si", 0.0, 0.8333, 0.4413], ["Si", 0.0, 0.3333, 0.4413], ["C", 1.0, 0.5, 0.4274], ["C", 0.1667, 0.8333, 0.4274], ["C", 0.0, 0.0, 0.4274], ["C", 0.1667, 0.3333, 0.4274], ["C", 0.3333, 0.6667, 0.4274], ["C", 0.3333, 0.1667, 0.4274], ["C", 0.5, 0.5, 0.4274], ["C", 0.6667, 0.8333, 0.4274], ["C", 0.5, 1.0, 0.4274], ["C", 0.6667, 0.3333, 0.4274], ["C", 0.8333, 0.6667, 0.4274], ["C", 0.8333, 0.1667, 0.4274], ["Si", 1.0, 0.5, 0.3853], ["Si", 0.1667, 0.8333, 0.3853], ["Si", 0.0, 0.0, 0.3853], ["Si", 0.1667, 0.3333, 0.3853], ["Si", 0.3333, 0.6667, 0.3853], ["Si", 0.3333, 0.1667, 0.3853], ["Si", 0.5, 0.5, 0.3853], ["Si", 0.6667, 0.8333, 0.3853], ["Si", 0.5, 1.0, 0.3853], ["Si", 0.6667, 0.3333, 0.3853], ["Si", 0.8333, 0.6667, 0.3853], ["Si", 0.8333, 0.1667, 0.3853], ["C", 0.1667, 0.6667, 0.3713], ["C", 0.3333, 0.0, 0.3713], ["C", 0.1667, 0.1667, 0.3713], ["C", 0.3333, 0.5, 0.3713], ["C", 0.5, 0.8333, 0.3713], ["C", 0.5, 0.3333, 0.3713], ["C", 0.6667, 0.6667, 0.3713], ["C", 0.8333, 0.0, 0.3713], ["C", 0.6667, 0.1667, 0.3713], ["C", 0.8333, 0.5, 0.3713], ["C", 0.0, 0.8333, 0.3713], ["C", 0.0, 0.3333, 0.3713], ["H", 0.1667, 0.6667, 0.3475], ["H", 0.3333, 0.0, 0.3475], ["H", 0.1667, 0.1667, 0.3475], ["H", 0.3333, 0.5, 0.3475], ["H", 0.5, 0.8333, 0.3475], ["H", 0.5, 0.3333, 0.3475], ["H", 0.6667, 0.6667, 0.3475], ["H", 0.8333, 0.0, 0.3475], ["H", 0.6667, 0.1667, 0.3475], ["H", 0.8333, 0.5, 0.3475], ["H", 0.0, 0.8333, 0.3475], ["H", 0.0, 0.3333, 0.3475], ["Si", 0.0019, 0.5039, 0.0002], ["Si", 0.1671, 0.8346, 0.0003], ["Si", 0.9917, 0.9963, 0.0004], ["Si", 0.1601, 0.337, 0.9989], ["Si", 0.3347, 0.6737, 0.001], ["Si", 0.3285, 0.1663, 0.9992], ["Si", 0.4972, 0.4972, 0.998], ["Si", 0.6585, 0.8335, 0.999], ["Si", 0.5028, 0.0068, 0.0016], ["Si", 0.6687, 0.3336, 0.0003], ["Si", 0.833, 0.6686, 0.9983], ["Si", 0.835, 0.1644, 0.9998], ["C", 0.1665, 0.6688, 0.0149], ["C", 0.3321, 0.0021, 0.0135], ["C", 0.1618, 0.1673, 0.013], ["C", 0.3328, 0.5024, 0.013], ["C", 0.4992, 0.8372, 0.0152], ["C", 0.4991, 0.332, 0.0132], ["C", 0.664, 0.6669, 0.0117], ["C", 0.8284, 0.9978, 0.0145], ["C", 0.6705, 0.1703, 0.0147], ["C", 0.8322, 0.5018, 0.0135], ["C", 0.9998, 0.8337, 0.014], ["C", 0.9964, 0.3343, 0.0138], ["Si", 0.1666, 0.6671, 0.0563], ["Si", 0.3328, 0.0004, 0.0559], ["Si", 0.1658, 0.1668, 0.0554], ["Si", 0.3335, 0.5006, 0.0553], ["Si", 0.5003, 0.8339, 0.0564], ["Si", 0.5, 0.3331, 0.0555], ["Si", 0.6661, 0.6667, 0.055], ["Si", 0.8323, 0.9996, 0.0561], ["Si", 0.6681, 0.1677, 0.0563], ["Si", 0.833, 0.5004, 0.0557], ["Si", 0.0001, 0.8333, 0.0559], ["Si", 0.9993, 0.3333, 0.0558], ["C", 0.1667, 0.5, 0.0698], ["C", 0.3333, 0.8333, 0.0698], ["C", 0.1667, 1.0, 0.0698], ["C", 0.3333, 0.3333, 0.0698], ["C", 0.5, 0.6667, 0.0698], ["C", 0.5, 0.1667, 0.0698], ["C", 0.6667, 0.5, 0.0698], ["C", 0.8333, 0.8333, 0.0698], ["C", 0.6667, 1.0, 0.0698], ["C", 0.8333, 0.3333, 0.0698], ["C", 0.0, 0.6667, 0.0698], ["C", 0.0, 0.1667, 0.0698], ["Si", 0.1667, 0.5, 0.112], ["Si", 0.3333, 0.8333, 0.112], ["Si", 0.1667, 1.0, 0.112], ["Si", 0.3333, 0.3333, 0.112], ["Si", 0.5, 0.6667, 0.112], ["Si", 0.5, 0.1667, 0.112], ["Si", 0.6667, 0.5, 0.112], ["Si", 0.8333, 0.8333, 0.112], ["Si", 0.6667, 1.0, 0.112], ["Si", 0.8333, 0.3333, 0.112], ["Si", 0.0, 0.6667, 0.112], ["Si", 0.0, 0.1667, 0.112], ["C", 0.1667, 0.6667, 0.126], ["C", 0.3333, 0.0, 0.126], ["C", 0.1667, 0.1667, 0.126], ["C", 0.3333, 0.5, 0.126], ["C", 0.5, 0.8333, 0.126], ["C", 0.5, 0.3333, 0.126], ["C", 0.6667, 0.6667, 0.126], ["C", 0.8333, 0.0, 0.126], ["C", 0.6667, 0.1667, 0.126], ["C", 0.8333, 0.5, 0.126], ["C", 0.0, 0.8333, 0.126], ["C", 0.0, 0.3333, 0.126], ["Si", 0.1667, 0.6667, 0.1679], ["Si", 0.3333, 0.0, 0.1679], ["Si", 0.1667, 0.1667, 0.1679], ["Si", 0.3333, 0.5, 0.1679], ["Si", 0.5, 0.8333, 0.1679], ["Si", 0.5, 0.3333, 0.1679], ["Si", 0.6667, 0.6667, 0.1679], ["Si", 0.8333, 0.0, 0.1679], ["Si", 0.6667, 0.1667, 0.1679], ["Si", 0.8333, 0.5, 0.1679], ["Si", 0.0, 0.8333, 0.1679], ["Si", 0.0, 0.3333, 0.1679], ["C", 1.0, 0.5, 0.1818], ["C", 0.1667, 0.8333, 0.1818], ["C", 0.0, 0.0, 0.1818], ["C", 0.1667, 0.3333, 0.1818], ["C", 0.3333, 0.6667, 0.1818], ["C", 0.3333, 0.1667, 0.1818], ["C", 0.5, 0.5, 0.1818], ["C", 0.6667, 0.8333, 0.1818], ["C", 0.5, 1.0, 0.1818], ["C", 0.6667, 0.3333, 0.1818], ["C", 0.8333, 0.6667, 0.1818], ["C", 0.8333, 0.1667, 0.1818], ["Si", 1.0, 0.5, 0.2239], ["Si", 0.1667, 0.8333, 0.2239], ["Si", 0.0, 0.0, 0.2239], ["Si", 0.1667, 0.3333, 0.2239], ["Si", 0.3333, 0.6667, 0.2239], ["Si", 0.3333, 0.1667, 0.2239], ["Si", 0.5, 0.5, 0.2239], ["Si", 0.6667, 0.8333, 0.2239], ["Si", 0.5, 1.0, 0.2239], ["Si", 0.6667, 0.3333, 0.2239], ["Si", 0.8333, 0.6667, 0.2239], ["Si", 0.8333, 0.1667, 0.2239], ["C", 0.1667, 0.6667, 0.2379], ["C", 0.3333, 0.0, 0.2379], ["C", 0.1667, 0.1667, 0.2379], ["C", 0.3333, 0.5, 0.2379], ["C", 0.5, 0.8333, 0.2379], ["C", 0.5, 0.3333, 0.2379], ["C", 0.6667, 0.6667, 0.2379], ["C", 0.8333, 0.0, 0.2379], ["C", 0.6667, 0.1667, 0.2379], ["C", 0.8333, 0.5, 0.2379], ["C", 0.0, 0.8333, 0.2379], ["C", 0.0, 0.3333, 0.2379], ["H", 0.1667, 0.6667, 0.2617], ["H", 0.3333, 0.0, 0.2617], ["H", 0.1667, 0.1667, 0.2617], ["H", 0.3333, 0.5, 0.2617], ["H", 0.5, 0.8333, 0.2617], ["H", 0.5, 0.3333, 0.2617], ["H", 0.6667, 0.6667, 0.2617], ["H", 0.8333, 0.0, 0.2617], ["H", 0.6667, 0.1667, 0.2617], ["H", 0.8333, 0.5, 0.2617], ["H", 0.0, 0.8333, 0.2617], ["H", 0.0, 0.3333, 0.2617], ["Al", 0.324, 0.7816, 0.7772], ["Al", 0.5243, 0.6848, 0.7822], ["Al", 0.9475, 0.9065, 0.8874], ["N", 0.0178, 0.2851, 0.8935], ["N", 0.2101, 0.0324, 0.8135], ["N", 0.4928, 0.127, 0.7111], ["N", 0.4898, 0.3654, 0.6933], ["N", 0.8709, 0.7734, 0.8091], ["N", 0.2702, 0.9044, 0.7576], ["N", 0.5216, 0.0238, 0.9636], ["N", 0.824, 0.1411, 0.9604], ["N", 0.5008, 0.509, 0.6465], ["N", 0.5077, 0.859, 0.7972], ["Al", 0.0106, 0.9891, 0.7168], ["Al", 0.6781, 0.8313, 0.7177], ["Al", 0.1732, 0.1699, 0.835], ["Al", 0.713, 0.7078, 0.8324], ["N", 0.6852, 0.325, 0.9599], ["N", 0.8292, 0.5333, 0.6917], ["N", 0.8383, 0.0415, 0.7998], ["Al", 0.1434, 0.3979, 0.921], ["N", 0.8403, 0.8401, 0.7029], ["Al", 0.0414, 0.8683, 0.8288], ["Si", 0.1766, 0.6588, 0.8361], ["Al", 0.541, 0.4032, 0.8236], ["N", 0.4769, 0.4615, 0.9599], ["N", 0.4098, 0.1411, 0.908], ["N", 0.6855, 0.1195, 0.7621], ["Al", 0.6932, 0.2847, 0.7783], ["N", 0.5108, 0.0575, 0.8557], ["N", 0.3326, 0.6652, 0.6471], ["N", 0.5116, 0.675, 0.7023], ["N", 0.7228, 0.445, 0.8499], ["N", 0.6636, 0.3263, 0.6503], ["Al", 0.506, 0.67, 0.663], ["Al", 0.8305, 0.1457, 0.8944], ["Al", 0.4955, 0.206, 0.6745], ["Si", 0.0049, 0.1601, 0.6643], ["N", 0.6875, 0.8359, 0.7602], ["N", 0.7692, 0.711, 0.876], ["N", 0.8757, 0.3823, 0.7995], ["Al", 0.4945, 0.535, 0.9209], ["N", 0.1792, 0.6025, 0.9123], ["N", 0.6412, 0.8472, 0.96], ["N", 0.5622, 0.2434, 0.8092], ["N", 0.837, 0.1513, 0.6497], ["Al", 0.9053, 0.5251, 0.8297], ["N", 0.8493, 0.6685, 0.9599], ["N", 0.9886, 0.6005, 0.7445], ["N", 0.3226, 0.1732, 0.9598], ["Si", 0.7392, 0.5311, 0.8845], ["Al", 0.9793, 0.659, 0.6668], ["Al", 0.8348, 0.8355, 0.6641], ["N", 0.1777, 0.8249, 0.6488], ["N", 0.2045, 0.4799, 0.7037], ["N", 0.8244, 0.1754, 0.8524], ["N", 0.855, 0.3172, 0.7108], ["Si", 0.6685, 0.9954, 0.6647], ["N", 0.8075, 0.956, 0.9075], ["N", 0.3378, 0.7111, 0.9632], ["N", 0.1594, 0.8324, 0.9599], ["N", 0.3276, 0.1619, 0.65], ["Al", 0.8522, 0.5077, 0.9444], ["N", 0.3603, 0.6177, 0.7559], ["Si", 0.5038, 0.0572, 0.8949], ["N", 0.874, 0.5379, 0.9052], ["Si", 0.8435, 0.0272, 0.8382], ["N", 0.0712, 0.3497, 0.7612], ["Si", 0.3508, 0.6409, 0.7167], ["Al", 0.5226, 0.3005, 0.9375], ["Al", 0.6738, 0.1402, 0.7221], ["Si", 0.3354, 0.8185, 0.664], ["N", 0.9528, 0.9601, 0.9627], ["N", 0.0055, 0.5022, 0.6498], ["Al", 0.8349, 0.3692, 0.6721], ["Si", 0.673, 0.7992, 0.8861], ["Si", 0.1712, 0.6651, 0.9477], ["N", 0.0348, 0.1646, 0.7007], ["N", 0.6769, 0.8718, 0.8504], ["N", 0.0064, 0.0054, 0.6481], ["Al", 0.3968, 0.1176, 0.8302], ["N", 0.0176, 0.523, 0.9623], ["N", 0.0311, 0.9493, 0.7563], ["N", 0.3219, 0.7858, 0.7009], ["N", 0.553, 0.5749, 0.8113], ["N", 0.6697, 0.8417, 0.6473], ["N", 0.0558, 0.7211, 0.8493], ["Al", 0.348, 0.3441, 0.6672], ["N", 0.5127, 0.6892, 0.9016], ["N", 0.1485, 0.9314, 0.7039], ["Al", 0.3582, 0.716, 0.8924], ["Al", 0.0384, 0.6005, 0.885], ["N", 0.0917, 0.2811, 0.8265], ["Al", 0.1702, 0.9888, 0.6654], ["Al", 0.4901, 0.2972, 0.7314], ["N", 0.6765, 0.1534, 0.9106], ["Al", 0.1688, 0.4948, 0.6649], ["N", 0.1602, 0.3395, 0.9609], ["Al", 0.3988, 0.2936, 0.8871], ["Al", 0.6592, 0.4969, 0.6708], ["Al", 0.0741, 0.8011, 0.7424], ["Al", 0.0305, 0.32, 0.7202], ["N", 0.1598, 0.3223, 0.6485], ["Si", 0.8119, 0.9753, 0.9469], ["N", 0.8328, 0.677, 0.6465], ["N", 0.6787, 0.3851, 0.7465], ["N", 0.4289, 0.8895, 0.9127], ["Al", 0.2252, 0.0602, 0.7712], ["N", 0.0422, 0.4908, 0.8527], ["Si", 0.2994, 0.3204, 0.9498], ["Si", 0.9919, 0.8294, 0.9474], ["N", 0.0712, 0.9024, 0.914], ["Si", 0.4864, 0.8605, 0.9471], ["Si", 0.682, 0.163, 0.9482], ["Al", 0.6827, 0.2392, 0.8407], ["Al", 0.9633, 0.2529, 0.7948], ["Al", 0.8675, 0.8844, 0.7788], ["N", 0.4993, 0.9762, 0.6496], ["N", 0.6732, 0.9923, 0.701], ["Si", 0.0169, 0.3203, 0.8562], ["Al", 0.0383, 0.5115, 0.7739], ["N", 0.3066, 0.3646, 0.9128], ["N", 0.1712, 0.6498, 0.799], ["Al", 0.2655, 0.3978, 0.7579], ["N", 0.3375, 0.7328, 0.8533], ["N", 0.5803, 0.4363, 0.9044], ["N", 0.3717, 0.2683, 0.8478], ["Si", 0.8356, 0.4705, 0.7265], ["Si", 0.6726, 0.9746, 0.7786], ["Al", 0.5044, 0.8797, 0.8384], ["Al", 0.3304, 0.9509, 0.7186], ["N", 0.9926, 0.0085, 0.8523], ["N", 0.327, 0.2606, 0.7563], ["Al", 0.2573, 0.0061, 0.9319]]}, "definitions": "The barrier for holes is the channel's valence edge less the insulator's, and that for electrons is the insulator's conduction edge less the channel's. By our own rule, the glass's valence edge passes over one filled level for every 20 anions, which in oxides usually puts it 0.2 to 0.7 eV under the highest, and with nitrogen can put it further. Its conduction edge passes over up to as many empty levels that are spread over fewer than ten atoms.", "run_times": ["r²SCAN and HSE06 on the channel's crystal (8 atoms): 8 s on 16 vCPUs (Intel Xeon).", "melt, quench and vibrations of the glass with PET-MAD, 6 runs (147 atoms): 3,031 to 4,917 s each on 4 vCPUs (AMD EPYC, Intel Xeon).", "r²SCAN relaxation of the glass in the DFT code, 6 runs (147 atoms): 111 to 225 s each on 16 vCPUs (AMD EPYC, Intel Xeon).", "levels of the glass in the DFT code, once with HSE06 and twice with dielectric-dependent PBE0, 6 runs (147 atoms): 266 to 1,274 s each on 16 vCPUs (Intel Xeon).", "melt and quench of the insulator on the channel with PET-MAD, 10 runs (302 atoms): 740 to 1,794 s each on 16 vCPUs (AMD EPYC, Intel Xeon).", "r²SCAN relaxation of the stack in the DFT code, 10 runs (398 atoms): 158 to 605 s each on 16 vCPUs (AMD EPYC, Intel Xeon)."]}